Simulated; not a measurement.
{"formula": "Mg2Rh5SiB2", "space_group": "P4/mbm", "property": "electric field gradients and quadrupole couplings", "method": {"name": "r²SCAN", "program": "dft", "known_error": "In our tests on 74 crystals, 83 quadrupole couplings of various elements lay typically 10% from the measured ones, and within 25% four times in five, though small ones can be far off."}, "notes": ["The gradients are for atoms at rest. Vzz is the tensor's principal value of largest size. A coupling is the size of eQVzz/h, for the isotope's tabulated quadrupole moment Q (Stone, IAEA, INDC(NDS)-0833, 2021). A site's number counts its element's sites in the structure's order."], "caution": "Some of these results are doubtful; see the notes after them.", "values": {"sites": {"Mg": {"Vzz_1e21_V_per_m2": 0.76, "asymmetry": 0.56, "isotope": "25Mg", "quadrupole_coupling_size_MHz": 3.67, "highest_NQR_line_MHz": 1.04}, "Rh1": {"Vzz_1e21_V_per_m2": -3.27, "asymmetry": 0.72}, "Rh2": {"Vzz_1e21_V_per_m2": -1.33, "asymmetry": 0.71}, "Si": {"Vzz_1e21_V_per_m2": 3.49, "asymmetry": 0.0}, "B": {"Vzz_1e21_V_per_m2": 0.11, "asymmetry": 0.7, "Vzz_axis": "at right angles to c", "isotope": "11B", "quadrupole_coupling_size_MHz": 0.11, "highest_NQR_line_MHz": 0.059}}}, "structure": {"cell": {"a": 9.26, "c": 2.883}, "sites": [["Mg", "4g", 0.1746, 0.6746, 0], ["Rh", "2c", 0, 0.5, 0.5], ["Rh", "8j", 0.072, 0.2093, 0.5], ["Si", "2a", 0, 0, 0], ["B", "4g", 0.3742, 0.8742, 0]], "relaxed_in": "r²SCAN", "starting_structure": "a calculated one from the Open Quantum Materials Database"}, "ground_state": {"method": "r²SCAN", "program": "dft", "energy_above_hull_meV_per_atom": 0, "magnetic_order": "none"}, "notes_on_the_results": {"notes": ["By Löwdin's projections, B's p orbital along the axis of Vzz holds 0.91 electrons, and the two across it 0.87 each on average. These counts move charge from anions to cations, so they compare only between sites with like neighbours, and to about 0.03 electron. In our tests an imbalance of under 0.2 electron followed the gradient poorly.", "At Mg, Rh1, Rh2 and Si, a coarser mesh of k-points may change the gradient by up to a quarter, or by 0.04 × 10²¹ V/m² where it is small."]}, "run_times": {"this_property": ["r²SCAN single point with electric field gradients, 2 runs (20 atoms): 11 s (352 k-points) and 18 s (750 k-points) on 16 vCPUs (AMD EPYC).", "r²SCAN single point (20 atoms, 352 k-points): 13 s on 16 vCPUs (AMD EPYC).", "Together these used 11 vCPU-minutes."]}}